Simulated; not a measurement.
{"formula": "Pt(NH3)2(NO2)2", "space_group": "C2/m", "property": "band gap", "method": {"name": "HSE06, without phonons or spin–orbit coupling, but for the values that name the coupling", "program": "dft", "known_error": ""}, "notes": ["If this gap lies between the filled and the empty d levels of Pt, excitations within that shell can absorb light far below it.", "The change that spin–orbit coupling makes to the gap is from HSE06 made self-consistent with it.", "Coordinates of k are in the reciprocal axes of the conventional cell."], "structure": {"cell": {"a": 7.4, "b": 8.929, "c": 4.288, "beta": 96.98}, "sites": [["Pt", "2a", 0, 0, 0], ["O", "8j", 0.0987, 0.2949, 0.2039], ["N", "4g", 0, 0.2247, 0], ["N", "4i", 0.2493, 0, 0.2644], ["H", "4i", 0.3504, 0, 0.1223], ["H", "8j", 0.2333, 0.4072, 0.597]], "relaxed_in": "r²SCAN+rVV10", "starting_structure": "a calculated one from the Materials Project"}, "values": {"band_gap_eV": 3.75, "gap_type": "indirect", "valence_top_at": "zone-boundary point k = (0, 1, 0.5)", "conduction_bottom_at": "zone-boundary point k = (0, 0, 0.5)", "least_direct_gap_eV": 3.91, "least_direct_gap_at": "zone-boundary point k = (0, 0, 0.5)", "band_gap_with_spin_orbit_eV": 3.53, "least_direct_gap_with_spin_orbit_eV": 3.64}, "ground_state": {"method": "r²SCAN+rVV10", "program": "dft", "energy_above_hull_meV_per_atom": 278, "band_gap_eV": 2.57, "band_gap_with_spin_orbit_eV": 2.34, "magnetic_order": "none"}, "notes_on_the_results": {"notes": ["The remaining notes are on the crystal's structure and ground state.", "The crystal's relaxation began in space group C2 with 15 atoms in the primitive cell, and ended within 0.03 Å of the higher symmetry of space group C2/m."]}, "run_times": {"this_property": ["HSE06 single point with band energies, 2 runs (15 atoms): 7 s (30 k-points, bands at 1 k-point) and 22 s (75 k-points, bands at 8 k-points) on 16 vCPUs (AMD EPYC).", "HSE06+SOC single point with band energies (15 atoms, 30 k-points, bands at 1 k-point): 30 s on 16 vCPUs (AMD EPYC).", "Together these used 16 vCPU-minutes."]}}